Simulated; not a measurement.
{"formula": "Y2Cu2Si", "space_group": "C2/c", "property": "plasma frequency and Fermi velocity", "method": {"name": "r²SCAN", "program": "The DFT code and BoltzTraP2 26.3.1", "known_error": "In our tests on 28 metals, its plasma frequencies missed the measured ones by 13% in the median and were mostly too high, most of all in the magnets Fe and FeSn, at 1.7 and 2.6 times the measured."}, "notes": ["BoltzTraP2 interpolated the bands from 2988 irreducible k-points. The sums over the Fermi surface are at 300 K, without spin–orbit coupling. The plasma frequency is Drude's, unscreened. All electrons are taken to have one mean free path λ, which isn't calculated. Correlations that make electrons heavier are left out.", "These are the figures of the magnetic order that is given, and can change much with that order."], "caution": "The crystal's structure or ground state is in some doubt; see the notes after the results.", "values": {"plasma_frequency_eV": 2.38, "rms_fermi_velocity_1e5_m_per_s": 2.63, "resistivity_times_mean_free_path_1e-16_ohm_m2": 25.0, "lowest_plasma_frequency_eV": 2.13, "highest_plasma_frequency_eV": 2.79, "resistivity_times_mean_free_path_along_best_axis_1e-16_ohm_m2": 19.5, "resistivity_times_mean_free_path_along_worst_axis_1e-16_ohm_m2": 29.5}, "structure": {"cell": {"a": 9.349, "b": 5.482, "c": 7.551, "beta": 102.81}, "sites": [["Y", "8f", 0.1495, 0.129, 0.1497], ["Cu", "8f", 0.1322, 0.3702, 0.5003], ["Si", "4e", 0, 0.639, 0.25]], "relaxed_in": "r²SCAN", "starting_structure": "a calculated one from the Alexandria database"}, "ground_state": {"method": "r²SCAN", "program": "dft", "energy_above_hull_meV_per_atom": 94, "magnetic_order": "antiferromagnetic"}, "notes_on_the_results": {"notes": ["The plasma frequency is 2.79 eV at 19° from a, 2.16 along b and 2.13 at 19° from the normal to the ab plane, with a root mean square of 2.38. On their own k-mesh, these sums have 0.59 states per eV and atom at the Fermi level.", "The resistivity times λ is 19.5 × 10⁻¹⁶ Ω m² at 17° from a, 28.8 along b and 29.5 at 17° from the normal to the ab plane, with a harmonic mean of 25.0.", "The remaining notes are on the crystal's structure and ground state.", "Only some starts reach its moments, and DFT often gives such a metal moments that the real one lacks, so this one's may not be real."]}, "run_times": {"this_property": ["r²SCAN single point with band energies, 21 runs (20 atoms, 270 k-points, spin-polarised): from 63 s (bands at 63 k-points) to 2.9 min (bands at 320 k-points) on 16 vCPUs, summing to 39 min.", "BoltzTraP2, band interpolation and Boltzmann transport, 5 runs (20 atoms, 20 bands): from 3 s (63 irreducible k-points) to 56 s (2,988 irreducible k-points) on 4 vCPUs (AMD EPYC), summing to 74 s.", "Together these used 10 vCPU-hours."]}}